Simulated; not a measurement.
{"formula": "NiGa2Te4", "space_group": "P1", "property": "lattice thermal conductivity", "of": {"temperature_K": 300}, "method": {"name": "the phonons' Boltzmann equation with three-phonon, four-phonon and isotope scattering but none by electrons or spins, and wave-like tunnelling between branches, on forces from r²SCAN+rVV10", "program": "The DFT code, phono3py 4.13 and FourPhonon 1.3, with our own scripts for the force constants", "known_error": "In our test of r²SCAN near 300 K on 44 crystals that are bonded in three dimensions, it lay typically 13% above single crystals' measured values and 50% above polycrystals', and one in ten was off by a factor of 2. None of those was a metal or a magnet, or held hydrogen."}, "notes": ["The crystal is taken as perfectly ordered, and any mixing of its elements on one kind of site, as in a solid solution, would usually lower the conductivity, and greatly if their masses differ widely.", "The conductivity is a mean over directions, for the perfect lattice as it is at 0 K, whether or not that survives to this temperature.", "The force constants were fitted to the forces in 142 randomly displaced supercells, without the long-range forces of Born charges, which need a gap.", "The forces are those of the antiferromagnetic state that was calculated, at 0 K. Heat that the spins carry is left out, and so is their scattering of phonons. That scattering would lower the lattice's part, above all where the spins are disordered.", "The strongest bonds set the cubic forces' share, which says little of a loosely held atom.", "The carriers' medians are weighted by the heat that each mode carries, and that of the free path needn't be the product of the other two. These medians follow whichever modes still carry the heat, so more scattering can raise them.", "Branches are counted from the lowest at each wavevector.", "The phonons' mesh has 1,521 wavevectors, and a listed mode's share of the heat is that of all its equivalent wavevectors together. The modes nearest Γ also stand for the longer waves that the mesh misses, so their shares, and those of the lowest frequencies, depend on the mesh.", "Tunnelling between branches is in the conductivity, and is left out of the shares of the heat and of the medians.", "The grains' walls are taken to scatter every phonon. The values by axis within one grain include tunnelling.", "An element's sites are numbered in the order in which the structure lists them.", "The heat capacity and the diffusivity too are the vibrations' alone.", "The supercells' electrons are smeared by 0.2 eV, which weakens any anomaly that comes from the Fermi surface.", "Wavevectors q are in the reciprocal axes of the conventional cell.", "The values leave out spin–orbit coupling.", "The remaining notes are on the crystal's structure and ground state.", "r²SCAN+rVV10 can give a metal moments that are too large, or that the real one lacks, and can choose the wrong order."], "caution": "The crystal's structure or ground state is in some doubt; see the notes after the results.", "values": {"conductivity_W_per_m_K": 2.6, "conductivity_by_axis_W_per_m_K": {"a": 2.4, "b": 2.5, "c": 3.0}, "principal_conductivities_W_per_m_K": [2.4, 2.4, 3.0], "isotopically_pure_conductivity_W_per_m_K": 2.7, "conductivity_in_100_nm_grains_W_per_m_K": 1.8, "conductivity_by_axis_within_one_100_nm_grain_W_per_m_K": {"a": 1.6, "b": 1.7, "c": 2.0}, "frequency_below_which_heat_is_carried_in_100_nm_grains_cm-1": {"50%": 40, "90%": 70}, "percent_of_heat_by_the_lowest_three_branches_in_100_nm_grains": 76, "lattice_thermal_diffusivity_mm2_per_s": 1.9, "isochoric_heat_capacity_MJ_per_m3_K": 1.39, "heat_carriers": {"median_free_path_nm": 40, "median_speed_km_per_s": 1.7, "median_lifetime_ps": 22, "percent_of_heat_capacity_that_carries_half_the_heat": 1.4}, "frequency_below_which_heat_is_carried_cm-1": {"50%": 36, "90%": 65}, "percent_of_heat_by_frequency_cm-1": {"0 to 10": 4, "10 to 20": 16, "20 to 30": 17, "30 to 40": 24, "40 to 50": 18, "50 to 60": 8, "60 to 70": 6, "70 to 80": 4, "over 80": 3}, "percent_of_heat_by_branch": {"1": 22, "2": 31, "3": 30, "4": 3, "5": 3, "6": 3, "7 to 21": 8}, "modes_that_carry_the_most_heat": [{"branch": 3, "at": "q = (0, 0, 1/9)", "equivalent_wavevectors": 2, "frequency_cm-1": 19, "speed_km_per_s": 3.0, "lifetime_ps": 100, "percent_of_heat": 1.8}, {"branch": 3, "at": "q = (0, 1/13, 1/9)", "equivalent_wavevectors": 2, "frequency_cm-1": 20, "speed_km_per_s": 3.2, "lifetime_ps": 83, "percent_of_heat": 1.7}, {"branch": 3, "at": "q = (0, 1/13, 0)", "equivalent_wavevectors": 2, "frequency_cm-1": 16, "speed_km_per_s": 3.3, "lifetime_ps": 57, "percent_of_heat": 1.1}, {"branch": 3, "at": "q = (1/13, 1/13, 1/9)", "equivalent_wavevectors": 2, "frequency_cm-1": 22, "speed_km_per_s": 3.3, "lifetime_ps": 50, "percent_of_heat": 1.0}, {"branch": 3, "at": "q = (1/13, 0, 0)", "equivalent_wavevectors": 2, "frequency_cm-1": 15, "speed_km_per_s": 3.1, "lifetime_ps": 56, "percent_of_heat": 1.0}, {"branch": 1, "at": "q = (1/13, 0, 0)", "equivalent_wavevectors": 2, "frequency_cm-1": 8, "speed_km_per_s": 2.3, "lifetime_ps": 100, "percent_of_heat": 1.0}, {"branch": 1, "at": "q = (0, 1/13, 0)", "equivalent_wavevectors": 2, "frequency_cm-1": 8, "speed_km_per_s": 2.0, "lifetime_ps": 140, "percent_of_heat": 0.9}, {"branch": 2, "at": "q = (1/13, 0, 0)", "equivalent_wavevectors": 2, "frequency_cm-1": 11, "speed_km_per_s": 2.1, "lifetime_ps": 110, "percent_of_heat": 0.9}], "heat_capacity_weighted_anharmonic_linewidth_percent_of_frequency": 1.2, "cubic_forces_at_classical_thermal_displacements_percent_of_harmonic": 21, "four_phonon_percent_of_heat_carrying_phonons_scattering": 10, "tunnelling_percent_of_conductivity": 2}, "structure": {"cell": {"a": 5.762, "b": 5.912, "c": 7.106, "alpha": 67.05, "beta": 66.4, "gamma": 89.76}, "sites": [["Ni", "1a", 0, 0, 0], ["Ga", "1a", 0.4745, 0.4923, 0.0049], ["Ga", "1a", 0.7132, 0.2326, 0.5077], ["Te", "1a", 0.088, 0.6241, 0.2741], ["Te", "1a", 0.3238, 0.4018, 0.7314], ["Te", "1a", 0.5831, 0.0833, 0.2542], ["Te", "1a", 0.8735, 0.8634, 0.7526]], "relaxed_in": "r²SCAN+rVV10", "starting_structure": "a calculated one from the Alexandria database"}, "ground_state": {"method": "r²SCAN+rVV10", "program": "dft", "energy_above_hull_meV_per_atom": 74, "magnetic_order": "antiferromagnetic"}, "notes_on_the_results": {"notes": ["The direction of the lowest principal value lies 25° from the normal to a and c.", "In r²SCAN+rVV10 the crystal has no gap, or one of under 0.1 eV. Heat that electrons carry, which is most of a good metal's, is left out, and so is their scattering of phonons. In our test, InAs, InSb and black phosphorus, whose calculated gaps are under 0.1 eV, came within 13% of their measured conductivities. Cu, TiC and θ-TaN came within 15% of the lattice's part in published calculations that have that scattering, but W was 4 times as high. Al was about 2 to 3.5 times as high as published even without it. TiN, HfN, TaC and NbC, which were checked for their high values, were 4 to 9 times as high as published lattice parts.", "The conductivity would be 11% higher without four-phonon scattering, and 1% lower in the relaxation-time approximation.", "Our own correction for the longest sound waves, which phono3py's mesh samples poorly, gives 9% of the conductivity.", "By the fitted force constants, the lowest optical mode at Γ is 59 cm⁻¹, with 76% of its kinetic energy on Te (26% on Te3 and 20% on Te1), 12% on Ni and 11% on Ga; and the lowest mode of the waves that double the cell, at q = (1/2, 1/2, 0), is 35 cm⁻¹, with 69% of its kinetic energy on Te (29% on Te1 and 20% on Te3) and 24% on Ga (16% on Ga2). Under 40 cm⁻¹ the fit can be off by tens of cm⁻¹, and can hide a weak instability. A mode can be low because its atoms are heavy, so these shares needn't show which atom is held most loosely.", "A separate calculation of its harmonic spectrum, by frozen waves, found no imaginary mode at its own wavevectors.", "The remaining notes are on the crystal's structure and ground state.", "The crystal's relaxation began in space group I-4 with 7 atoms in the primitive cell, and didn't keep that symmetry.", "Another structure of this formula, one built by analogy in space group Pnma, lies 6 meV per atom below the crystal."]}, "run_times": {"this_property": ["Drawing of randomly displaced supercells: 3 s on 4 vCPUs (AMD EPYC).", "r²SCAN+rVV10 single point, 146 runs (spin-polarised): from 56 s (42 atoms, 16 k-points) to 14 min (70 atoms, 16 k-points) on 16 vCPUs, summing to 11 h.", "phono3py and FourPhonon, phonon Boltzmann transport with three-phonon scattering and randomly sampled four-phonon processes, after a fit of force constants to given forces (7 atoms, 1,521 three-phonon q-points): 11 min on 16 vCPUs (AMD EPYC).", "Together these used 173 vCPU-hours."]}}